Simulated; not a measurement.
{"formula": "Ba2SiO4", "space_group": "Pnma", "property": "infrared spectrum", "method": {"name": "r²SCAN, from the harmonic vibrations at Γ and the Born charges", "program": "dft", "known_error": "In our tests of r²SCAN on 200 measured infrared and Raman lines of 41 crystals, half of the frequencies were within 1.6% and nine in ten within 7%, soft ones worst, but no intensity was compared with a measurement."}, "notes": ["By symmetry, the optical modes are 11Ag + 7B1g + 11B2g + 7B3g, seen in Raman spectra alone; 13B1u + 9B2u + 13B3u, seen in infrared spectra alone; and 10Au, seen in neither.", "Only a few kinds of bond are examined in naming a mode's motion, so it may also stretch others.", "The lines are at their harmonic, transverse frequencies, and a negative one is imaginary. Stability away from Γ wasn't calculated. Intensities are areas, averaged over directions and for a mole of the formula as it's written. A relative one has the largest as 100, and is null where symmetry forbids the line. Brackets give the direction of the field that is absorbed. Only the main shares of the kinetic energy are given.", "The remaining notes are on the crystal's structure and ground state.", "A crystal with this formula and space group has been made, but this one began from another, predicted structure, and needn't have the same arrangement of atoms.", "The gap in r²SCAN is typically 20 to 30% too narrow, by our tests."], "caution": "Some of these results are doubtful; see the notes after them.", "values": {"infrared_active_lines": 35, "strongest_line_cm-1": 836, "its_intensity_km_per_mol": 759, "total_intensity_km_per_mol": 4300, "highest_polar_longitudinal_frequency_cm-1": 957, "lines": [{"frequency_cm-1": -13, "symmetry": "Au", "relative_intensity": null, "raman_active": false, "kinetic_energy": "Ba 92%"}, {"frequency_cm-1": 54, "symmetry": "Au", "relative_intensity": null, "raman_active": false, "kinetic_energy": "Ba 73%, O 20%"}, {"frequency_cm-1": 57, "symmetry": "B2u (∥ b)", "relative_intensity": 0, "raman_active": false, "kinetic_energy": "Ba 95%"}, {"frequency_cm-1": 61, "symmetry": "B3g", "relative_intensity": null, "raman_active": true, "kinetic_energy": "Ba 95%"}, {"frequency_cm-1": 64, "symmetry": "B1u (∥ c)", "relative_intensity": 0, "raman_active": false, "kinetic_energy": "Ba 87%"}, {"frequency_cm-1": 64, "symmetry": "B3u (∥ a)", "relative_intensity": 1, "raman_active": false, "kinetic_energy": "Ba 78%, O 15%"}, {"frequency_cm-1": 73, "symmetry": "B2u (∥ b)", "relative_intensity": 0, "raman_active": false, "kinetic_energy": "Ba 95%"}, {"frequency_cm-1": 75, "symmetry": "Ag", "relative_intensity": null, "raman_active": true, "kinetic_energy": "Ba 92%"}, {"frequency_cm-1": 79, "symmetry": "B1u (∥ c)", "relative_intensity": 0, "raman_active": false, "kinetic_energy": "Ba 84%"}, {"frequency_cm-1": 82, "symmetry": "Au", "relative_intensity": null, "raman_active": false, "kinetic_energy": "Ba 86%"}, {"frequency_cm-1": 85, "symmetry": "B3u (∥ a)", "relative_intensity": 9, "raman_active": false, "kinetic_energy": "Ba 76%, O 17%"}, {"frequency_cm-1": 86, "symmetry": "B2g", "relative_intensity": null, "raman_active": true, "kinetic_energy": "Ba 94%"}, {"frequency_cm-1": 88, "symmetry": "B2u (∥ b)", "relative_intensity": 6, "raman_active": false, "kinetic_energy": "Ba 88%"}, {"frequency_cm-1": 91, "symmetry": "B3u (∥ a)", "relative_intensity": 2, "raman_active": false, "kinetic_energy": "Ba 91%"}, {"frequency_cm-1": 96, "symmetry": "B1g", "relative_intensity": null, "raman_active": true, "kinetic_energy": "Ba 98%"}, {"frequency_cm-1": 99, "symmetry": "B1u (∥ c)", "relative_intensity": 0, "raman_active": false, "kinetic_energy": "Ba 96%"}, {"frequency_cm-1": 100, "symmetry": "Au", "relative_intensity": null, "raman_active": false, "kinetic_energy": "Ba 89%"}, {"frequency_cm-1": 102, "symmetry": "Ag", "relative_intensity": null, "raman_active": true, "kinetic_energy": "Ba 84%"}, {"frequency_cm-1": 117, "symmetry": "B2g", "relative_intensity": null, "raman_active": true, "kinetic_energy": "Ba 82%"}, {"frequency_cm-1": 140, "symmetry": "B3u (∥ a)", "relative_intensity": 1, "raman_active": false, "kinetic_energy": "Ba 85%"}, {"frequency_cm-1": 148, "symmetry": "B1u (∥ c)", "relative_intensity": 9, "raman_active": false, "kinetic_energy": "Ba 73%, O 19%"}, {"frequency_cm-1": 158, "symmetry": "B2u (∥ b)", "relative_intensity": 35, "raman_active": false, "kinetic_energy": "O 64%, Ba 25%"}, {"frequency_cm-1": 158, "symmetry": "Au", "relative_intensity": null, "raman_active": false, "kinetic_energy": "O 56%, Ba 38%"}, {"frequency_cm-1": 165, "symmetry": "B3g", "relative_intensity": null, "raman_active": true, "kinetic_energy": "O 83%", "motion": "turns SiO₄ groups"}, {"frequency_cm-1": 171, "symmetry": "B1g", "relative_intensity": null, "raman_active": true, "kinetic_energy": "O 83%, Si 16%"}, {"frequency_cm-1": 175, "symmetry": "Ag", "relative_intensity": null, "raman_active": true, "kinetic_energy": "O 70%, Si 22%", "motion": "shifts SiO₄ groups"}, {"frequency_cm-1": 175, "symmetry": "B1u (∥ c)", "relative_intensity": 25, "raman_active": false, "kinetic_energy": "O 68%, Ba 24%"}, {"frequency_cm-1": 177, "symmetry": "B3u (∥ a)", "relative_intensity": 43, "raman_active": false, "kinetic_energy": "Ba 52%, O 36%"}, {"frequency_cm-1": 183, "symmetry": "Ag", "relative_intensity": null, "raman_active": true, "kinetic_energy": "O 63%, Si 23%", "motion": "shifts SiO₄ groups"}, {"frequency_cm-1": 186, "symmetry": "Au", "relative_intensity": null, "raman_active": false, "kinetic_energy": "O 86%", "motion": "turns SiO₄ groups"}, {"frequency_cm-1": 187, "symmetry": "B2u (∥ b)", "relative_intensity": 0, "raman_active": false, "kinetic_energy": "O 95%", "motion": "turns SiO₄ groups"}, {"frequency_cm-1": 195, "symmetry": "B2g", "relative_intensity": null, "raman_active": true, "kinetic_energy": "O 75%, Si 23%", "motion": "shifts SiO₄ groups"}, {"frequency_cm-1": 198, "symmetry": "B3u (∥ a)", "relative_intensity": 0, "raman_active": false, "kinetic_energy": "O 64%, Ba 22%", "motion": "shifts SiO₄ groups"}, {"frequency_cm-1": 202, "symmetry": "B2u (∥ b)", "relative_intensity": 18, "raman_active": false, "kinetic_energy": "O 77%, Ba 16%", "motion": "turns SiO₄ groups"}, {"frequency_cm-1": 207, "symmetry": "B3g", "relative_intensity": null, "raman_active": true, "kinetic_energy": "O 83%, Si 17%"}, {"frequency_cm-1": 208, "symmetry": "B1u (∥ c)", "relative_intensity": 25, "raman_active": false, "kinetic_energy": "O 56%, Ba 37%"}, {"frequency_cm-1": 209, "symmetry": "Au", "relative_intensity": null, "raman_active": false, "kinetic_energy": "O 81%", "motion": "turns SiO₄ groups"}, {"frequency_cm-1": 213, "symmetry": "B1g", "relative_intensity": null, "raman_active": true, "kinetic_energy": "O 96%", "motion": "turns SiO₄ groups"}, {"frequency_cm-1": 224, "symmetry": "B2g", "relative_intensity": null, "raman_active": true, "kinetic_energy": "O 66%, Si 28%", "motion": "shifts SiO₄ groups"}, {"frequency_cm-1": 225, "symmetry": "B1g", "relative_intensity": null, "raman_active": true, "kinetic_energy": "O 80%, Si 20%", "motion": "turns SiO₄ groups"}, {"frequency_cm-1": 229, "symmetry": "B3g", "relative_intensity": null, "raman_active": true, "kinetic_energy": "O 93%", "motion": "turns SiO₄ groups"}, {"frequency_cm-1": 231, "symmetry": "B3u (∥ a)", "relative_intensity": 0, "raman_active": false, "kinetic_energy": "O 78%, Ba 19%", "motion": "turns SiO₄ groups"}, {"frequency_cm-1": 233, "symmetry": "B2g", "relative_intensity": null, "raman_active": true, "kinetic_energy": "O 76%", "motion": "turns SiO₄ groups"}, {"frequency_cm-1": 236, "symmetry": "B1u (∥ c)", "relative_intensity": 0, "raman_active": false, "kinetic_energy": "O 48%, Si 30%, Ba 22%", "motion": "shifts SiO₄ groups"}, {"frequency_cm-1": 243, "symmetry": "Ag", "relative_intensity": null, "raman_active": true, "kinetic_energy": "O 93%", "motion": "turns SiO₄ groups"}, {"frequency_cm-1": 354, "symmetry": "Au", "relative_intensity": null, "raman_active": false, "kinetic_energy": "O 99%", "motion": "bends SiO₄ groups"}, {"frequency_cm-1": 354, "symmetry": "B2u (∥ b)", "relative_intensity": 0, "raman_active": false, "kinetic_energy": "O 99%", "motion": "bends SiO₄ groups"}, {"frequency_cm-1": 362, "symmetry": "B1g", "relative_intensity": null, "raman_active": true, "kinetic_energy": "O 99%", "motion": "bends SiO₄ groups"}, {"frequency_cm-1": 365, "symmetry": "B3g", "relative_intensity": null, "raman_active": true, "kinetic_energy": "O 98%", "motion": "bends SiO₄ groups"}, {"frequency_cm-1": 369, "symmetry": "Ag", "relative_intensity": null, "raman_active": true, "kinetic_energy": "O 99%", "motion": "bends SiO₄ groups"}, {"frequency_cm-1": 374, "symmetry": "B1u (∥ c)", "relative_intensity": 0, "raman_active": false, "kinetic_energy": "O 98%", "motion": "bends SiO₄ groups"}, {"frequency_cm-1": 377, "symmetry": "B2g", "relative_intensity": null, "raman_active": true, "kinetic_energy": "O 99%", "motion": "bends SiO₄ groups"}, {"frequency_cm-1": 390, "symmetry": "B3u (∥ a)", "relative_intensity": 0, "raman_active": false, "kinetic_energy": "O 99%", "motion": "bends SiO₄ groups"}, {"frequency_cm-1": 469, "symmetry": "Au", "relative_intensity": null, "raman_active": false, "kinetic_energy": "O 78%, Si 22%", "motion": "bends SiO₄ groups"}, {"frequency_cm-1": 471, "symmetry": "B2u (∥ b)", "relative_intensity": 26, "raman_active": false, "kinetic_energy": "O 76%, Si 24%", "motion": "bends SiO₄ groups"}, {"frequency_cm-1": 490, "symmetry": "B1u (∥ c)", "relative_intensity": 0, "raman_active": false, "kinetic_energy": "O 84%, Si 16%", "motion": "bends SiO₄ groups"}, {"frequency_cm-1": 494, "symmetry": "B3u (∥ a)", "relative_intensity": 16, "raman_active": false, "kinetic_energy": "O 74%, Si 26%", "motion": "bends SiO₄ groups"}, {"frequency_cm-1": 497, "symmetry": "Ag", "relative_intensity": null, "raman_active": true, "kinetic_energy": "O 79%, Si 21%", "motion": "bends SiO₄ groups"}, {"frequency_cm-1": 500, "symmetry": "B3u (∥ a)", "relative_intensity": 4, "raman_active": false, "kinetic_energy": "O 75%, Si 25%", "motion": "bends SiO₄ groups"}, {"frequency_cm-1": 500, "symmetry": "B1u (∥ c)", "relative_intensity": 22, "raman_active": false, "kinetic_energy": "O 75%, Si 25%", "motion": "bends SiO₄ groups"}, {"frequency_cm-1": 514, "symmetry": "Ag", "relative_intensity": null, "raman_active": true, "kinetic_energy": "O 76%, Si 24%", "motion": "bends SiO₄ groups"}, {"frequency_cm-1": 517, "symmetry": "B2g", "relative_intensity": null, "raman_active": true, "kinetic_energy": "O 82%, Si 18%", "motion": "bends SiO₄ groups"}, {"frequency_cm-1": 518, "symmetry": "B1g", "relative_intensity": null, "raman_active": true, "kinetic_energy": "O 88%", "motion": "bends SiO₄ groups"}, {"frequency_cm-1": 519, "symmetry": "B3g", "relative_intensity": null, "raman_active": true, "kinetic_energy": "O 86%", "motion": "bends SiO₄ groups"}, {"frequency_cm-1": 523, "symmetry": "B2g", "relative_intensity": null, "raman_active": true, "kinetic_energy": "O 79%, Si 21%", "motion": "bends SiO₄ groups"}, {"frequency_cm-1": 795, "symmetry": "B1u (∥ c)", "relative_intensity": 0, "raman_active": false, "kinetic_energy": "O 99%", "motion": "stretches Si–O symmetrically"}, {"frequency_cm-1": 795, "symmetry": "Ag", "relative_intensity": null, "raman_active": true, "kinetic_energy": "O 97%", "motion": "stretches Si–O symmetrically"}, {"frequency_cm-1": 795, "symmetry": "B3u (∥ a)", "relative_intensity": 5, "raman_active": false, "kinetic_energy": "O 98%", "motion": "stretches Si–O symmetrically"}, {"frequency_cm-1": 800, "symmetry": "B2g", "relative_intensity": null, "raman_active": true, "kinetic_energy": "O 99%", "motion": "stretches Si–O symmetrically"}, {"frequency_cm-1": 822, "symmetry": "B3u (∥ a)", "relative_intensity": 89, "raman_active": false, "kinetic_energy": "O 56%, Si 44%", "motion": "stretches Si–O antisymmetrically"}, {"frequency_cm-1": 827, "symmetry": "Ag", "relative_intensity": null, "raman_active": true, "kinetic_energy": "O 56%, Si 44%", "motion": "stretches Si–O antisymmetrically"}, {"frequency_cm-1": 834, "symmetry": "B2g", "relative_intensity": null, "raman_active": true, "kinetic_energy": "O 53%, Si 47%", "motion": "stretches Si–O antisymmetrically"}, {"frequency_cm-1": 836, "symmetry": "B2u (∥ b)", "relative_intensity": 100, "raman_active": false, "kinetic_energy": "O 54%, Si 46%", "motion": "stretches Si–O antisymmetrically"}, {"frequency_cm-1": 843, "symmetry": "B3g", "relative_intensity": null, "raman_active": true, "kinetic_energy": "O 53%, Si 47%", "motion": "stretches Si–O antisymmetrically"}, {"frequency_cm-1": 850, "symmetry": "Au", "relative_intensity": null, "raman_active": false, "kinetic_energy": "O 53%, Si 47%", "motion": "stretches Si–O antisymmetrically"}, {"frequency_cm-1": 861, "symmetry": "B1g", "relative_intensity": null, "raman_active": true, "kinetic_energy": "O 52%, Si 48%", "motion": "stretches Si–O antisymmetrically"}, {"frequency_cm-1": 872, "symmetry": "B1u (∥ c)", "relative_intensity": 72, "raman_active": false, "kinetic_energy": "O 53%, Si 47%", "motion": "stretches Si–O antisymmetrically"}, {"frequency_cm-1": 885, "symmetry": "B3u (∥ a)", "relative_intensity": 7, "raman_active": false, "kinetic_energy": "O 52%, Si 48%", "motion": "stretches Si–O antisymmetrically"}, {"frequency_cm-1": 893, "symmetry": "Ag", "relative_intensity": null, "raman_active": true, "kinetic_energy": "O 53%, Si 47%", "motion": "stretches Si–O antisymmetrically"}, {"frequency_cm-1": 896, "symmetry": "B1u (∥ c)", "relative_intensity": 50, "raman_active": false, "kinetic_energy": "O 53%, Si 47%", "motion": "stretches Si–O antisymmetrically"}, {"frequency_cm-1": 898, "symmetry": "B2g", "relative_intensity": null, "raman_active": true, "kinetic_energy": "O 53%, Si 47%", "motion": "stretches Si–O antisymmetrically"}]}, "structure": {"cell": {"a": 12.387, "b": 7.808, "c": 5.415}, "sites": [["Ba", "4a", 0, 0, 0], ["Ba", "4c", 0.2145, 0.25, 0.4833], ["Si", "4c", 0.3985, 0.25, 0.9365], ["O", "4c", 0.022, 0.25, 0.6811], ["O", "4c", 0.4059, 0.25, 0.2378], ["O", "8d", 0.1639, 0.5799, 0.3259]], "relaxed_in": "r²SCAN", "starting_structure": "a guess, made by putting other elements into a known structure and scaling its cell"}, "ground_state": {"method": "r²SCAN", "program": "dft", "energy_above_hull_meV_per_atom": 104, "magnetic_order": "none"}, "notes_on_the_results": {"notes": ["The second strongest line, at 822 cm⁻¹, is 89% as strong as the strongest, so a small error could make them change places.", "The Born charges, as means over directions and each element's atoms, are 2.64 for Ba, 2.85 for Si and −2.03 for O. A line's dipole needn't follow from the mean Born charges, since their principal values run from 1.95 to 3.40 for Ba and from −2.78 to −1.66 for O.", "The lowest vibration at Γ, at 13i cm⁻¹, is too near zero to tell whether the crystal would distort.", "The remaining notes are on the crystal's structure and ground state.", "The crystal lies 104 meV per atom above another structure of this formula, one from the Materials Project in space group Pnma too but with its atoms arranged differently."]}, "run_times": {"this_property": ["r²SCAN DFPT Γ-point phonons, permittivity and Born charges with their ground state (28 atoms, 24 k-points, further k-points of its own for the field's response): 97 s on 16 vCPUs (Intel Xeon)."]}}